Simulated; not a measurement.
{"what": "One N atom of 25 eV hits a rearranged form of amorphous Si₃N₄ with F and NH, along the normal, as an ion from a plasma would", "aimed_at": "a point 0.1 Å from the highest Si atom", "series": "Other records change one of the energy, the projectile, the angle, the aim and the surface.", "method": "Born–Oppenheimer dynamics on r²SCAN forces from plane-wave PAW DFT in VASP, at a cutoff of 400 eV, with the PAW files Si_GW, N_GW_new, H_GW and F_GW_new, the Γ point, Gaussian smearing of 0.08 eV and no dipole correction. Our script moved the atoms by velocity Verlet, with a varying time step. The slab was relaxed in r²SCAN, to forces of 0.02 eV/Å, and starts at rest, with no thermal or zero-point motion. The N arrives as a neutral atom with 25 eV far from the surface, and stands for an ion that has been neutralised on its way in. It starts spin-polarised, and the total spin is free to change. A lower spin is tried as it nears an atom, and is taken once it's the lower state, with the difference going into the projectile's motion. The atoms at the slab's back are on weak springs, with friction and a mass of at least 16 daltons, so that they take up the shock as a deep solid would. Atoms over 6.1 Å to the side of the first contact have a weaker friction, which takes up what would have spread sideways, unless the projectile has touched them or they're off their sites. Spin-polarised states are tried as atoms come loose. They're also tried every 70 steps while a bond is broken. From 32 fs on, up to 32 more trials come every four steps while a recoil of B, C, N, O, S, Se, Mo or W that has been torn from its bonds has no moment, or has come back with a high spin (when a lower one is tried), and up to 20 of them every ten steps while a bond is broken and there's no spin. A torn recoil counts as loose. If a trial's state is lower, and the atom or group that gains the moment is loose, that gets the difference back as motion, having been pulled back by too high a state. Otherwise the difference is lost. Whatever comes clear of the slab is taken out of the cell, and its energy is corrected for the rest of its way by calculating it and the slab apart. The run ends 60 fs after the last atom had 1 eV or was on its way out, or at a limit of time or steps. It goes on for up to 510 fs after the hardest collision while a halogen, or a projectile heavier than He, is driven in and most of the energy is potential, since it may then rebound. This one was calm at 267 fs, but was continued since something seemed to be on its way out. This one reached its limit at 432 fs, and was continued while something was on its way out, for up to half as long again. If a bond has changed, an atom other than H is over 2 Å from its place, or the slab has gained or lost an atom, it's then relaxed with its back held, which is a sudden quench.", "surface": "The slab was cut from a glass that learned NEP potentials quenched from the melt, and that r²SCAN+rVV10 relaxed to zero stress. Its lower part is held, and the cut bonds there are capped with H. The learned PET-MAD-S 1.6 annealed both the glass and the slab's top, and r²SCAN+rVV10 then chose among several forms. This is one patch of 1.2 nm² of one glass, whose sites differ from each other and from other patches'. Its top has tetrahedra that share an edge, which may be unusually reactive. All that, and any count in its name, describes the surface as it was first made. A further search with nothing added, on learned potentials and then in DFT, found a rearranged form, which is the start here. Its energy against the first, in eV a cell, is -0.44 in r²SCAN+rVV10, -0.82 in RPBE and -0.46 in rev-vdW-DF2. Back bonds broken: 2 Si–N. New ones: 2 Si–N. Pairs of tetrahedra that share an edge, which may be unusually reactive: 6, against 5 at first. A real surface needn't have this form. For this impact it was repeated sideways, to 2 times the area. The cell is Si₆₂N₈₂F₁₀H₃₆, over 233 Å², and 8.8 Å thick. Here only 54 atoms count as its back, and the rest are free.", "known_errors": "This is one trajectory, and no yield or mean. The first collision changes smoothly with the aim and the energy, but what leaves and what damage stays can change wholly with a shift of a few tenths of an Å, as a real surface's vibrations would bring. The surface is undamaged, where one under a plasma is soon disordered. The electrons stay in their ground state, so an ion's neutralisation energy and any heating of the electrons are left out. Along the part of its path that lies no more than 1 Å outside the slab, Lindhard and Scharff's formula puts the projectile's loss to them at 1.6 eV (6% of its energy), which is only a rough guide for so slow an atom, and ignores the slab's gap, which should lessen it. A real atom needs spin–orbit coupling to change its total spin, and so may well keep it through a collision in which this one loses it. The usual cells' sizes and frictions were tested with the learned potential NEP89 and a ZBL repulsion, on 780 impacts of Ar at 25 to 75 eV on 13 surfaces, against cells of about 800 to 1,500 atoms, which for the amorphous ones were wider but no deeper. The projectile's fate was the same in 97%, and the energy that it kept differed by a mean 0.4% of the impact's. Where either cell lost an atom off its top, both lost as many in about 70%. The counts of broken bonds differed by 28% of their mean. This sort of impact hasn't been checked against measurements.", "doubts": ["Some of these results are doubtful; see the notes after them."], "depths": "Depths count down from the host's top, which is the highest atom of its own elements in the slab at rest, outside any loose molecule, and are negative above that. Bonds are judged by distance.", "first_atoms_near_the_line_of_flight_in_r²SCAN": [{"atom": "F", "depth_Å": -0.63, "off_the_line_by_Å": 0.69, "bonded_to": "1 Si", "its_shortest_bond_Å": 1.59, "Bader_charge_e": -0.84}, {"atom": "Si", "depth_Å": 0.82, "off_the_line_by_Å": 0.1, "bonded_to": "3 N and 1 F", "its_shortest_bond_Å": 1.59, "Bader_charge_e": 3.11}, {"atom": "N", "depth_Å": 0.68, "off_the_line_by_Å": 1.72, "bonded_to": "3 Si", "its_shortest_bond_Å": 1.72, "Bader_charge_e": -2.3}, {"atom": "N", "depth_Å": 1.51, "off_the_line_by_Å": 1.53, "bonded_to": "3 Si", "its_shortest_bond_Å": 1.74, "Bader_charge_e": -2.3}], "outcome_in_r²SCAN": "The N stays, and once relaxed lies 0.7 Å beneath the host's top, bonded to 1 Si and 1 N (1.38 to 1.77 Å). Nothing leaves within 441 fs. Once relaxed, atoms of the slab that have moved by over 1 Å: 3 F and 2 H (the deepest began 1.0 Å beneath the host's top), of which 1 took a like atom's place. The furthest move is 3.19 Å. Bonds between its remaining atoms that are broken: 2 Si–F, 1 Si–N and 1 N–H. New ones: 2 Si–N, 1 Si–F and 1 F–H (0.94 to 1.98 Å). Still in the cell, but no longer within a bond's length of the slab: HF.", "the_trajectory_in_r²SCAN": {"fs": 441, "steps": 410, "the_projectile's_greatest_depth_Å": 1.08, "its_closest_approaches_Å": {"F": 1.09, "H": 2.38, "N": 1.23, "Si": 1.43}, "falls_to_a_lower_electronic_state": ["0.06 eV at 8 fs, to a lower spin, of which 0.06 went back into motion"], "greatest_kinetic_energy_of_one_of_the_slab's_atoms_eV": {"Si": {"in_the_trajectory": 2.04, "from_a_head-on_collision_of_two_free_atoms": 22.2}, "N": {"in_the_trajectory": 1.27, "from_a_head-on_collision_of_two_free_atoms": 25.0}, "F": {"in_the_trajectory": 8.61, "from_a_head-on_collision_of_two_free_atoms": 24.43}, "H": {"in_the_trajectory": 0.24, "from_a_head-on_collision_of_two_free_atoms": 6.26}}, "where_the_energy_is_at_the_end_eV": {"the_motion_of_all_that_left": 0.0, "the_motion_of_all_that_stayed": 4.86, "potential_energy": 6.98, "taken_up_by_friction": 13.46, "lost_by_the_total's_error": -0.29}, "some_steps": {"columns": ["fs", "the projectile's depth, Å", "its kinetic energy, eV", "its nearest atom, Å", "the slab's kinetic energy, eV", "the potential energy, eV"], "rows": [[0.5, -3.46, 25.0, "F 2.91", 0.0, 0.0], [3.9, -2.83, 24.82, "F 2.30", 0.0, 0.17], [7.3, -2.21, 23.19, "F 1.73", 0.02, 1.76], [10.8, -1.6, 19.44, "F 1.24", 0.29, 5.21], [13.5, -1.2, 13.56, "F 1.09", 2.8, 8.62], [15.4, -0.98, 13.03, "F 1.20", 6.26, 5.64], [20.0, -0.5, 12.67, "Si 1.55", 9.1, 3.18], [24.8, -0.12, 12.26, "N 1.36", 9.33, 3.36], [60.2, 0.32, 1.55, "N 1.90", 9.33, 14.12], [115.6, 0.62, 0.49, "N 1.63", 10.34, 13.4], [287.3, 0.7, 0.09, "N 1.41", 6.91, 9.97], [434.8, 0.59, 0.07, "N 1.34", 4.7, 7.23]]}}, "the_hardest_collision": {"about": "The step with the greatest force on the projectile, before anything had left. Its potential energy counts from the slab at rest and the projectile far away, and is a single point in each method on r²SCAN's structures.", "fs": 13.5, "depth_Å": -1.2, "nearest_atom": "F", "distance_Å": 1.09, "r²SCAN_force_eV_per_Å": 33.6, "the_projectile's_kinetic_energy_eV": 13.56, "potential_energy_eV": {"r²SCAN": 8.62, "r²SCAN+rVV10": 8.55, "PBEsol": 7.73, "RPBE": 8.62}, "the_methods'_spread": "0.89 eV, which is 4% of the impact's energy"}, "afterwards": {"about": "The slab was relaxed in r²SCAN to forces of 0.07 eV/Å, which can leave a few tenths of an eV of strain. The lasting energy is that of this slab over the untouched slab's and the free projectile's. The other methods' are single points on r²SCAN's structures.", "lasting_energy_eV (negative is downhill)": {"r²SCAN": 2.35, "r²SCAN+rVV10": 2.25, "PBEsol": 1.22, "RPBE": 1.73}, "methods_on_its_sign": "they agree", "starting_places_with_no_like_atom_within_1_Å": "2 F and 2 H", "net_moment_before_and_after_μB": [0.0, 1.0], "the_projectile's_place": "3.84 -0.12 -0.68", "the_furthest_moves_of_over_1_Å": ["F from -0.57 0.39 0.63 to -3.28 1.54 -0.59", "F from -3.28 1.60 -0.72 to -5.73 1.86 0.46", "H from -3.44 3.72 -0.99 to -4.85 1.90 0.15", "H from 6.76 -2.93 -0.75 to 6.89 -3.76 0.18", "F from 4.21 -1.26 0.61 to 4.83 -2.21 0.88"]}, "starting_structure": {"about": "36 atoms at and beneath the first contact, relaxed in r²SCAN. All places are in Cartesian Å, with x and y from the aim, and z from the host's top. The line of flight crosses x = y = 0 at z = -0.82.", "cell": [[-10.136, 10.854, 0.0], [-11.321, -10.854, 0.0], [0.0, 0.0, 22.8]], "r²SCAN_gap_on_these_k-points_eV": 4.48, "atoms": ["H -0.74 -4.56 0.65", "F -0.57 0.39 0.63", "F 4.21 -1.26 0.61", "N -0.95 -3.81 0.00", "F 0.01 3.48 -0.33", "H -4.29 -0.76 -0.58", "N 0.83 -1.51 -0.68", "F -3.28 1.60 -0.72", "H -3.97 -2.93 -0.75", "Si -0.09 -0.03 -0.82", "Si 4.26 -1.42 -0.97", "H -3.44 3.72 -0.99", "Si 0.14 -3.04 -1.05", "N -4.80 -1.24 -1.32", "Si -2.01 -3.96 -1.37", "N 3.33 -2.83 -1.45", "N 0.87 1.25 -1.51", "H 3.93 2.52 -1.72", "N 3.14 -0.34 -1.73", "Si 0.15 2.81 -1.78", "N -1.55 -0.13 -1.82", "Si 2.08 -1.66 -1.86", "N 1.16 -4.24 -1.93", "Si -2.51 1.27 -2.09", "N -1.12 -2.73 -2.20", "N -1.48 2.64 -2.41", "Si 2.34 0.97 -2.44", "N 3.35 2.30 -2.53", "N 1.06 3.92 -2.77", "Si -1.52 -1.33 -3.12", "N -3.85 0.73 -3.13", "N 1.21 -1.76 -3.31", "N -3.04 -1.89 -3.71", "N 1.73 0.82 -4.09", "N -0.88 -0.31 -4.52", "Si 0.84 -0.61 -4.52"]}, "notes_on_the_results": {"doubts": ["The run reached its limit of steps at 432 fs, and was stopped at 441, while an atom was still fast or loose or might rebound, so more might yet have happened."]}, "run_times": ["r²SCAN relaxation in VASP, 2 runs (190 atoms): 3,212 to 3,741 s each on 32 vCPUs (AMD EPYC, Intel Xeon).", "single points of a free atom or molecule in VASP, in several spin states (r²SCAN) (1 atoms): 36 s on 16 vCPUs (AMD EPYC).", "a leg of a r²SCAN trajectory in VASP, 14 runs (191 atoms): 2,237 to 8,158 s each on 32 vCPUs (AMD EPYC, Intel Xeon).", "r²SCAN relaxation in VASP, after an impact, 2 runs (191 atoms): 3,000 to 9,811 s each on 32 vCPUs (AMD EPYC).", "single points in VASP (r²SCAN, r²SCAN+rVV10, PBEsol, RPBE), 3 runs (190 to 191 atoms): 389 to 914 s each on 32 vCPUs (AMD EPYC, Intel Xeon).", "single points of a free atom or molecule in VASP, in several spin states (r²SCAN, r²SCAN+rVV10, PBEsol, RPBE) (1 atoms): 65 s on 16 vCPUs (AMD EPYC).", "r²SCAN single point in VASP, with Bader's charges by critic2 (190 atoms): 361 s on 32 vCPUs (AMD EPYC)."]}